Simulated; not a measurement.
{"formula": "CmTaO4", "space_group": "P2/c", "property": "relaxed structure and formation energy", "method": {"name": "r²SCAN", "program": "dft", "known_error": "On compounds of Pa to Cm in our tests, with or without rVV10, it missed over 50 measured formation enthalpies by 0.07 to 0.08 eV per atom and 147 volumes by 2.2% on average."}, "notes": ["DFT took every step of the relaxation. No distortion of lower symmetry was looked for, except any that an order of spins or orbitals brings, so the crystal may be unstable against one.", "The values with spin–orbit coupling rest on a further run, with no atom moved and the spins started along c. All the others leave it out. With Pa to Cm we haven't tested the coupling's effect on the formation energy against measurement, and it can differ much between functionals and between programs.", "The hull is built from a list of measured and predicted phases of these elements, in the same method. Most of those were relaxed by a learned potential and then loosely by DFT, which in a few left the potential's cell as it was.", "In our tests the cohesive energies of 22 transition metals missed by 0.4 eV per atom on average, and a compound carries its elements' errors in proportion.", "In our tests the cohesive energies of Th to Cm missed by up to 1 eV per atom.", "The density takes Cm's mass number as 247.", "A label such as O1 counts that element's sites, in the structure's order.", "Nearly all the compounds of Cm from which the hull is built are copies of like elements' compounds, so a missing competing phase is likelier than usual.", "Curium has no stable isotope, so this crystal is radioactive.", "In a wide-gap oxide of Ti, V, Nb, Ta, Mo or W, the gap in r²SCAN is typically 0 to 15% below the measured edge of absorption, by our tests.", "With spin–orbit coupling a gap in r²SCAN is usually too narrow, so it needn't be nearer the real one than the gap without.", "r²SCAN can choose the wrong magnetic order, or give one to a crystal that really has none."], "caution": "Some of these results are doubtful; see the notes after them.", "structure": {"cell": {"a": 5.229, "b": 5.59, "c": 5.41, "beta": 96.72}, "sites": [["Cm", "2e", 0, 0.2341, 0.25], ["Ta", "2f", 0.5, 0.6875, 0.25], ["O", "4g", 0.2557, 0.0927, 0.6097], ["O", "4g", 0.2751, 0.4367, 0.993]], "relaxed_in": "r²SCAN", "before_relaxation": {"source": "a guess, made by putting other elements into another crystal's structure, with its cell estimated from like compounds, by learned potentials and a fit to DFT's volumes", "space_group": "P2/c", "cell": {"a": 5.249, "b": 5.594, "c": 5.433, "beta": 96.47}, "sites": [["Cm", "2e", 0, 0.2356, 0.25], ["Ta", "2f", 0.5, 0.6878, 0.25], ["O", "4g", 0.2562, 0.0933, 0.6089], ["O", "4g", 0.2748, 0.4379, 0.9906]]}}, "values": {"formation_energy_eV_per_atom": -3.421, "energy_above_hull_meV_per_atom": 0, "cohesive_energy_eV_per_atom": 7.27, "band_gap_eV": 3.72, "gap_is_direct": false, "least_direct_gap_eV": 3.81, "density_g_per_cm3": 10.41, "volume_Å3_per_atom": 13.09, "magnetic_order": "antiferromagnetic", "kind_of_order_is_decided_in_this_method": true, "net_moment_μB_per_formula_unit": 0.0, "formation_energy_with_spin_orbit_eV_per_atom": -3.405, "band_gap_with_spin_orbit_eV": 3.18, "dimensions_of_bonding": 3, "is_polar": false, "nearest_neighbours_Å": {"Ta–O": 1.87, "Cm–O": 2.36}, "neighbours": {"Cm": "8 O at 2.36 to 2.60 Å", "Ta": "6 O (2 at 1.87, 2 at 1.99 and 2 at 2.21 Å)", "O1": "1 Ta at 1.87 Å and 2 Cm at 2.36 and 2.44 Å", "O2": "2 Ta at 1.99 and 2.21 Å and 2 Cm at 2.40 and 2.60 Å"}, "shortest_distances_of_other_pairs_Å": {"Ta–Ta": 3.42, "Cm–Ta": 3.56, "Cm–Cm": 3.76}, "lowest_mixture_of_other_formulas": [{"formula": "CmTa3O9", "space_group": "P2_1/m", "share_of_atoms": 0.542, "formation_energy_eV_per_atom": -3.259, "structure_is_by_analogy": true}, {"formula": "Cm3TaO7", "space_group": "C222_1", "share_of_atoms": 0.458, "formation_energy_eV_per_atom": -3.484, "structure_is_by_analogy": true}], "energy_above_that_mixture_meV_per_atom": -59}, "notes_on_the_results": {"notes": ["Through its 8 O, Cm shares edges with 4 Cm and 4 Ta, and corners with 4 Ta. Through its 6 O, Ta shares edges with 4 Cm and 2 Ta, and corners with 4 Cm.", "The formation energy is relative to antiferromagnetic distorted double hcp Cm, bcc Ta and O₂ molecules.", "Another structure of this formula, one built by analogy with a form of NdTaO₄, in space group C2/c, lies 5 meV per atom above the crystal, which counts as a tie, and has nearly the same volume.", "The relaxed crystal is itself among the listed phases, one built by analogy with a form of NdTaO₄.", "The band gap is indirect, from a point near k = (0.1, 0, 0.07) to a point near k = (0.37, 0.5, 0.38). The least direct gap lies at a point near k = (0.39, 0.5, 0.36). Here k is in the reciprocal axes of the conventional cell."]}, "run_times": {"relaxation_and_ground_state": ["r²SCAN single point, 12 runs (spin-polarised): from 36 s (12 atoms, 60 k-points) to 87 s (24 atoms, 30 k-points, light settings) on 4 vCPUs (Intel Xeon), summing to 9.7 min.", "r²SCAN single point, 8 runs (spin-polarised): from 9 s (24 atoms, 36 k-points, light settings) to 35 s (12 atoms, 240 k-points) on 16 vCPUs, summing to 2.3 min.", "r²SCAN relaxation (12 atoms, 60 k-points, spin-polarised, 8 steps): 22 s on 16 vCPUs (AMD EPYC).", "r²SCAN single point with band energies, 3 runs (12 atoms, 240 k-points, spin-polarised): from 39 s (bands at 22 k-points) to 64 s (bands at 135 k-points) on 16 vCPUs (Intel Xeon), summing to 2.5 min.", "r²SCAN single point with band energies (12 atoms, 36 k-points, bands at 15 k-points, spin-polarised): 37 s on 4 vCPUs (Intel Xeon).", "r²SCAN+SOC single point with band energies, 2 runs (12 atoms, 36 k-points): 1.7 min (bands at 15 k-points) and 9.2 min (with a search for the band edges over many further k-points) on 16 vCPUs (Intel Xeon).", "Together these used 5.0 vCPU-hours."]}}